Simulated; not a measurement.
{"formula": "Bi4Ge3O12", "space_group": "I-43d", "property": "the band gap as a Kohn–Sham gap plus an explicit derivative discontinuity", "method": {"name": "the GLLB-SC potential, starting from the crystal as relaxed in r²SCAN", "program": "GPAW 26.7.0", "run_in": "GLLB-SC", "in_general": "Kuisma and colleagues' potential (2010) models exact exchange, and jumps when an electron is added. It runs self-consistently on the ground state's structure, in any antiferromagnetic order, without spin–orbit coupling. Against measured gaps (Tran and Blaha's list, 2017), at measured cells, ours err by 0.35 eV without bias for 29 common s–p semiconductors. They average 0.8 eV too high for 19 wide-gap insulators, and 0.9 too low for four copper(I) compounds. GPAW gives the levels and the discontinuity, and our own scripts find the band edges. Any check in JDFTx uses pseudopotentials from an atomic solver of our own, since it can't read GPAW's files."}, "structure": {"cell": {"a": 10.543}, "sites": [["Bi", "16c", 0.0865, 0.0865, 0.0865], ["Ge", "12a", 0.375, 0, 0.25], ["O", "48e", 0.0383, 0.1238, 0.6804]], "relaxed_in": "r²SCAN", "starting_structure": "a measured one from the Crystallography Open Database"}, "values": {"band_gap_in_GLLB-SC_in_eV": 5.91, "excess_of_the_least_direct_gap_over_the_band_gap_in_GLLB-SC_in_eV": 0.08}, "notes_on_the_results": {"notes": ["Band gap in GLLB-SC, by GPAW, on the structure that r²SCAN gave: 5.91 eV, indirect, from H to a point near k = (0.53, 0, 0). At their nearest, the two edges' k-points lie 0.28 Å⁻¹ apart. The least direct gap is 5.99 eV, at a point near k = (0.8, 0, 0). Here k is in the reciprocal axes of the conventional cell.", "The Kohn–Sham levels lie 4.37 eV apart, and the derivative discontinuity raises the empty ones by 1.54 eV.", "Band gap in r²SCAN itself, by our DFT code in the ground state: 4.18 eV, indirect, from H to a point near k = (0.73, 0.07, 0)."]}, "run_times": {"this_calculation": ["GPAW, GLLB-SC ground state and band-edge search (38 atoms, 3×3×3 k-mesh): 48 min on 16 vCPUs (Intel Xeon)."]}}